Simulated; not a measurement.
{"formula": "Cu2ZnSiSe2.5S1.5", "space_group": "Pmn2_1", "property": "random alloy", "of": {"alloy": "Cu2ZnSi(Se1-xSx)4", "x": 0.375}, "method": {"name": "r²SCAN on a special quasirandom cell of 96 atoms, at 0 K and without the entropy of mixing; the gap is HSE06's without spin–orbit coupling, self-consistent on one k-point, plus what a dense mesh adds in the end members, and with degenerate band edges averaged", "program": "The DFT code, and icet 4.0 for the arrangement", "known_error": "In our tests on 80 compounds of Cu or Ag, HSE06 missed the measured gap by 0.35 eV on average, and was usually too narrow; in 15 alloys, mostly of tetrahedral semiconductors, its bowing was 0.2 eV off on average."}, "notes": ["A point with no name holds a band edge of an end member, and in the alloy may lie on a valley's slope.", "In so small a cell the nearest of the shared sites are filled in an ordered way, and not at random.", "The distances are means over each shared site's 4 nearest atoms.", "S is spread evenly over 3 kinds of site, though real atoms may prefer one.", "Coordinates of k are in the reciprocal axes of the conventional cell."], "structure": {"cell": {"a": 7.578, "b": 6.633, "c": 6.325}, "sites": [["Cu", "4b", 0.2469, 0.1725, 0], ["Zn", "2a", 0, 0.348, 0.491], ["Si", "2a", 0, 0.6688, 0.9894], [{"Se": 0.625, "S": 0.375}, "2a", 0, 0.3516, 0.8733], [{"Se": 0.625, "S": 0.375}, "2a", 0, 0.6813, 0.345], [{"Se": 0.625, "S": 0.375}, "4b", 0.2388, 0.8355, 0.8707]], "relaxed_in": "r²SCAN", "starting_structure": "one between the relaxed Cu2ZnSiSe4 and Cu2ZnSiS4, both begun in the structure of Cu2ZnSiSe4, which is a calculated one from the Materials Project"}, "values": {"band_gap_eV": 1.98, "band_gap_with_spin_orbit_eV": 1.97, "gap_type": "direct", "valence_top_at": "Γ", "conduction_bottom_at": "Γ", "gaps_to_the_conduction_edge_at_other_points_eV": {"near k = (0, 0, 0.4)": 2.35}, "bowing_at_this_x_eV": 0.29, "end_members_gaps_in_this_structure_eV": {"Cu2ZnSiSe4": 1.68, "Cu2ZnSiS4": 2.67}, "mixing_energy_meV_per_atom": 8.4, "interaction_parameter_eV_per_shared_site": 0.072, "formation_energy_eV_per_atom": -0.551, "density_g_per_cm3": 4.87, "volume_Å3_per_atom": 19.87, "volume_above_vegards_law_percent": 0.0, "mean_nearest_neighbour_distances_Å": {"Cu–Se": 2.41, "Cu–S": 2.29, "Zn–Se": 2.46, "Zn–S": 2.37, "Si–Se": 2.29, "Si–S": 2.17}}, "ground_state": {"method": "r²SCAN", "program": "dft", "energy_above_hull_meV_per_atom": 12}, "notes_on_the_results": {"notes": ["Among measured and predicted phases the hull is of Cu2ZnSiS4 (Pc), Cu3SiSe4 (I-42m), ZnSe (F-43m), SiSe2 (P2_1/c) and Cu4Si (P2_13), and lies 4 meV per atom below the end members in this structure, from which the mixing energy is taken.", "The structure is the supercell's average, in Cu2ZnSiSe4's symmetry, and the atoms lie up to 0.19 Å from its sites. A learned potential took the relaxation's first steps, and DFT finished it.", "The formation energy is relative to fcc Cu, hcp Zn, diamond Si, orthorhombic S₈ and trigonal Se.", "The SiSe₂ on the hull lies 9 meV per atom below a measured form, which is in space group Ibam (COD 2107125)."]}, "run_times": {"this_property": ["r²SCAN single point, 3 runs (16 atoms): from 18 s (128 k-points) to 59 s (120 k-points) on 4 vCPUs, summing to 1.7 min.", "r²SCAN relaxation (16 atoms, 54 k-points, 5 steps): 54 s on 4 vCPUs (Intel Xeon 6975P-C).", "r²SCAN single point with band energies (16 atoms, 72 k-points, bands at 92 k-points): 1.9 min on 4 vCPUs (Intel Xeon 6975P-C).", "r²SCAN single point with band energies (16 atoms, 72 k-points, bands at 4 k-points): 8 s on 16 vCPUs (AMD EPYC).", "The learned potential PET-MAD, first guess at the structure, which DFT may not use (16 atoms): 38 s on 4 vCPUs (AMD EPYC).", "r²SCAN single point, 4 runs (16 atoms): from 19 s to 36 s (both of those: 48 k-points) on 4 vCPUs (AMD EPYC), summing to 1.8 min.", "r²SCAN relaxation (16 atoms, 36 k-points, 4 steps): 18 s on 4 vCPUs (AMD EPYC).", "r²SCAN relaxation (96 atoms, 2×2×2 k-mesh, 4 steps): 1.9 min on 16 vCPUs (AMD EPYC).", "r²SCAN single point with band energies, 2 runs: 13 s (16 atoms, 36 k-points, bands at 72 k-points) and 38 s (96 atoms, 1 k-point, bands at 3 k-points) on 16 vCPUs (AMD EPYC).", "r²SCAN single point with band energies, 3 runs (16 atoms): from 9 s to 14 s (both of those: 6 k-points, bands at 3 k-points) on 4 vCPUs (AMD EPYC), summing to 36 s.", "The learned potential PET-MAD, relaxations of the shaken end members, with the choice of their supercell (96 atoms): 52 s on 4 vCPUs (AMD EPYC).", "HSE06 single point with band energies, 4 runs (16 atoms, bands at 3 k-points): from 21 s (6 k-points) to 47 s (54 k-points) on 16 vCPUs (AMD EPYC), summing to 2.0 min.", "icet and the learned potential PET-MAD, search for a special quasirandom structure, and its relaxation to start DFT from (96 atoms): 68 s on 4 vCPUs (AMD EPYC).", "r²SCAN+SOC single point with band energies, 2 runs (16 atoms, 6 k-points, bands at 3 k-points): 24 to 38 s each on 4 vCPUs (AMD EPYC).", "HSE06 single point with unfolded bands (96 atoms, 1 k-point, bands at 3 k-points): 23 min on 32 vCPUs (AMD EPYC).", "Together these used 15 vCPU-hours.", "Its runs, timed or not, include those on its pure end members."]}}